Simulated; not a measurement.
{"film": "amorphous In–Ga oxide (In:Ga = 1:1)", "defect": "one added H", "method": "Plane-wave PAW DFT in VASP 6.6.1, with the potentials In_d, Ga_d_GW, Zn, O and H, at 450 eV, in a periodic amorphous cell of about 72 metal atoms, made self-consistent at the one k-point (¼, ¼, ¼). Each run begins with a rough one in PBEsol, which in a charged cell gives a BRMIX warning, as it starts from neutral atoms. Every run is a single point at a structure that r²SCAN relaxed in our DFT code, in a cell that a learned potential had quenched. A defect's structure is a minimum from a search about one site. It needn't be the lowest there, nor its charge the stable one. The cell has one defect for about 100 O, and a uniform background cancels any charge. Its O are matched to the perfect film's by the least movement, which also names any vacant site, and a distance from the defect is from the nearest of that site and its H. r²SCAN and LAK are meta-GGAs, and HSE06 is a screened hybrid. A shift is a core electron's binding energy, as XPS sees it, less its element's mean in the perfect cell. An initial-state shift has no hole, and is that of the depth of r²SCAN's 1s level, for the metals too. A shift with the hole comes from the cost in total energy of taking an electron from one atom's O 1s, In 3d, Ga 2p or Zn 2p shell and out of the cell, while the valence electrons relax, without spin, and the atoms and the other core electrons are held. That cost less the 1s level's depth is set against its mean over eight O, or two atoms of that metal, drawn at random from the perfect cell, and the difference is added to the initial-state shift. A defect's cell is aligned with the perfect one on the levels of the half of the atoms that lie furthest from the defect. The atoms described are any hydroxyl's O, the nearest metal to any H on metal and, where electrons are trapped, the nearby metal or pair of metals whose spheres gain most s electrons in r²SCAN. Beside an H, those must also match the metals that hold the electrons in our DFT code. If that leaves no O or no metal, the most changed one is added, which is that within 4 Å whose 1s level the defect moves most, up or down. In, Ga and Zn count as bonded to O within 2.65, 2.35 and 2.5 Å, and to H within 2.45, 2.2 and 2.25, and H to O within 1.3.", "film's_making": "The film is modelled by 8 cubic, periodic and stoichiometric cells of 180 atoms, with no surface and no hydrogen of their own. A learned potential cooled each from a melt, at 10 K/ps from 1,900 to 700 K, at no pressure. r²SCAN relaxed the cells to zero pressure, though a cube keeps a shear stress of about 1 GPa, and aged them: it put a vacancy (neutral, and +2) or a proton at each O, or a hydride beside each metal atom, relaxed, undid that and relaxed again, and kept any form that was over 0.04 eV lower with no O–O or metal–metal bond. A wider search can still find lower ones. A sputtered or ALD film isn't made so, and its structure may differ.", "known_errors": "An initial-state shift can have the wrong sign beside a defect: in our first 450 or so defects, r²SCAN's hole added 0.4 to 1.0 eV at a hydroxyl, and took 0.3 to 1.0 eV from a metal with trapped electrons, 0.2 ± 0.1 from a hydride's metal and 0.1 ± 0.2 from an O beside a vacancy. Beside a charged defect that was alone, with no free carriers, the shifts would be roughly 0.2 eV higher for each positive charge and lower for each negative one, which can be 100% of them, and that isn't added. The few drawn atoms leave the zero of the shifts with a hole unsure by about 0.04 eV, or 8% of a shift of 0.5 eV. In five defects' cells, a cutoff of 600 eV or four k-points moved r²SCAN's shifts by at most 0.01 eV, or 2% of their mean size. Between gases, such shifts were within about 5% of those of PySCF with all electrons, though each metal had only two or three gases. No larger cell was tried, and no second code has repeated a film.", "lab_check": "Against hydroxyls' measured O 1s shifts in eight crystalline hydroxides and oxyhydroxides, r²SCAN's were 14% (0.16 eV) off on average, mostly too small, which passes our bar of 25%. LAK's and HSE06's were 12% off. In amorphous InGaZnO₄, ZnGa₂O₄ and ZnAl₂O₄, seven separations of O 1s from a metal's line, less the same in that metal's own oxide, were 92% (0.23 eV) off in r²SCAN, which misses that bar, though the sources themselves scatter by 0.1 to 0.3 eV. The shifts of metal–metal bonds in GaSe and InSe had the right sign and were 33% too small, but are too few for a test. No shift at a vacancy or a hydride was checked.", "series": "XPS shifts: added H atoms in amorphous In–Ga oxide (In:Ga = 1:1)", "cell": {"name": "cell 8, site 169", "atoms_with_no_defect": "In36 Ga36 O108", "side_Å": 13.16, "film's_density_g/cm³": 6.02}, "charge": "−1", "hydrogen_is": "H on metal", "atoms_within_4_Å_of_the_defect_or_described_below,_by_their_numbers_in_this_cell,_xyz_in_Å": "H 180: 0.00 0.00 0.00; Ga 66: -0.16 0.76 -1.33; In 7: -0.74 -0.80 1.70; O 142: 1.38 -1.32 1.16; O 78: -2.06 0.67 1.02; O 101: 1.17 -0.44 -2.14; O 109: -0.88 -2.45 0.24; O 166: 0.04 2.56 -0.58; In 29: 2.64 -0.67 -0.54; O 169: -2.05 0.83 -1.79; O 119: 2.62 1.49 -0.12; Ga 54: -3.04 0.10 -0.45; O 111: -0.21 1.69 -3.08; In 9: 0.98 -3.38 0.31; O 108: -0.62 0.48 3.49; In 19: -0.53 3.67 1.16; Ga 52: -2.52 -2.99 -0.25; O 156: -2.89 -1.73 2.05; Ga 48: 3.42 1.27 1.55; In 34: 1.98 3.40 -0.70", "about_this_form": ["This form came from a search for H on metal, which usually isn't the lowest at this charge: in r²SCAN a hydroxyl beside a metal–metal bond is often lower."], "atoms": [{"line": "O 1s of atom 78", "is": "the most changed O within 4 Å", "neighbours_(and_how_many_O_each_metal_has)": "Ga at 1.86 Å (4 O), Ga at 1.95 Å (6 O), In at 2.09 Å (6 O)", "from_the_defect_Å": 2.39, "in_the_perfect_film": "Ga at 1.86 Å (4 O), Ga at 1.91 Å (5 O), In at 2.03 Å (6 O)", "moved_from_there_Å": 1.17, "initial-state_shift_in_r²SCAN_eV": -0.72, "of_which_the_change_from_the_perfect_film_eV": -0.81, "shift_with_the_hole_eV": {"r²SCAN": -0.66, "LAK": -0.69, "HSE06": -0.68}}, {"line": "Ga 2p of atom 66", "is": "the nearest metal to an H on metal", "neighbours": "O at 1.95, 1.95, 1.97 and 1.97 Å; H at 1.55 Å; nearest metal In at 2.82 Å", "from_the_defect_Å": 1.55, "in_the_perfect_film": "O at 1.87, 1.90, 1.91, 2.01 and 2.02 Å; nearest metal In at 2.79 Å", "moved_from_there_Å": 0.13, "initial-state_shift_in_r²SCAN_eV": -0.02, "of_which_the_change_from_the_perfect_film_eV": -0.17, "shift_with_the_hole_eV": {"r²SCAN": -0.26, "LAK": -0.26, "HSE06": -0.29}}], "other_atoms_within_4_Å": {"columns": "the atom (and its neighbours), its distance from the defect in Å, its initial-state shift in r²SCAN, and the change in that from the perfect film, in eV", "rows": ["In 7 (6 O and 1 H, was 6 O) 2.02 -0.19 0.23", "O 142 (In4) 2.23 -0.21 -0.05", "O 101 (In3Ga) 2.48 0.17 -0.24", "O 109 (In2Ga) 2.61 -0.07 0.03", "O 166 (In3Ga) 2.62 -0.19 -0.06", "In 29 (6 O) 2.77 -0.16 0.09", "O 169 (In2Ga2) 2.85 0.18 0.23", "O 119 (In2Ga) 3.01 -0.24 0.01", "Ga 54 (4 O) 3.07 -0.32 -0.22", "O 111 (In3Ga) 3.52 -0.50 0.04", "In 9 (5 O) 3.53 0.29 -0.02", "O 108 (In3Ga) 3.58 -0.18 -0.17", "In 19 (6 O) 3.88 -0.03 0.00", "Ga 52 (4 O) 3.92 0.33 -0.03", "O 156 (In2Ga) 3.95 -0.40 -0.28", "Ga 48 (4 O) 3.97 -0.36 0.06", "In 34 (5 O) 3.99 0.04 0.03"]}, "initial-state_shifts_in_r²SCAN_of_the_cell's_108_O": {"mean_change_from_the_perfect_film_of_the_10_within_4_Å_eV": -0.13, "greatest_eV": {"here": 0.89, "at_the_same_sites_in_the_perfect_film": 0.91}, "number_over_+0.8_eV": {"here": 1, "at_the_same_sites_in_the_perfect_film": 3}}, "rough_addition_to_the_shifts_beside_the_defect_if_it_were_alone,_with_no_background_or_free_carriers,_as_a_point_charge_in_the_film's_calculated_static_permittivity_eV": -0.2, "mean_seconds_for_one_hole_on_16_vCPUs,_with_the_last_two_starting_from_r²SCAN's_orbitals": {"the start in PBEsol": 282, "r²SCAN": 420, "LAK": 582, "HSE06": 2714}, "run_times": ["r²SCAN ground state, with core levels and field gradients, in VASP, 2 runs (180 to 181 atoms): 674 to 702 s each on 16 vCPUs (AMD EPYC, Intel Xeon).", "single points with a core hole in r²SCAN, then LAK, then HSE06, in VASP, 2 runs (181 atoms): 3,685 to 4,314 s each on 16 vCPUs (Intel Xeon).", "LAK ground state, with core levels and field gradients, in VASP (181 atoms): 578 s on 16 vCPUs (AMD EPYC).", "HSE06 ground state, with core levels and field gradients, in VASP (181 atoms): 2,899 s on 16 vCPUs (AMD EPYC)."]}